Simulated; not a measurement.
{"material": "amorphous SiO₂/largely crystalline HfO₂ with an oxide layer of P", "family": "dipole layers between amorphous silica and largely crystalline hafnia", "design": {"dopant": "P", "codopant": null, "share": 50}, "added_cations_1e14_per_cm2": {"P": 7.26}, "method": "Learned potentials made this structure. NEP89 quenched the two films, and PET-MAD relaxed them, and then, with every mass set to 25 u, melted the middle of the stack at 5000 K, held it at 3200 K for 4.5 ps, cooled it to 1400 K in 9 ps and then to 100 K, and relaxed it. r²SCAN at 500 eV (PAW, Γ point, dipole correction) then relaxed it for up to 12 steps, towards 0.12 eV/Å. Atoms tagged 0 stayed where the potentials put them, and those tagged 2 moved as one body. The undoped stacks' and crystalline oxides' values were calculated beforehand in the DFT code, with the same PAW files. A threshold shift is the vacuum step of a blank, which is the same stack with a layer of HfO₂, less this stack's. In trials with P alone, no chain of bonds joined the silica to the hafnia in 3 of 16 cells. The shift of such a cell is that of two separate faces with the oxide between them, and not of a bonded gate stack.", "check_against_measurements": "This method missed its check: for six elements, differences between mean shifts were 0.32 V off, where 0.25 was allowed and predicting no change gives 0.44. That supports a large change's direction, and not its size. The other quantities are unchecked. No measured shift was compared for P.", "limits": "There is no silicon channel, gate metal or fixed charge, and the layer was put at the interface by hand. The potentials have no explicit long-range electrostatics. PET-MAD's energies favour large dipoles more than r²SCAN's do, so it probably exaggerates differences between layers. The slab's free faces can set its gap. The melt's height is fixed by an assumed volume for each oxide, which the added thickness mostly repeats.", "note": "This is one small glass. Its step scatters from glass to glass by 0.6 to 1.2 V, depending on the layer, so only the mean of many is a prediction. A state's shares are as the DFT code divides it among the atoms, and another division would give other shares.", "zero_of_the_shifts": "The blank only adds HfO₂ to HfO₂, which should shift nothing, yet its vacuum step lies 0.26 ± 0.05 V from that of the stack with no layer, for an unknown cause. So the zero of these shifts is unsure by about that much, and those from the blank were mostly more negative than the measured ones.", "threshold_shift_of_all_cells_V": {"mean": -0.386, "standard_error": 0.126, "cells": 123, "mean_from_the_stack_with_no_layer": -0.117}, "r2SCAN": {"vacuum_step_hafnia_less_silica_eV": -2.829, "slab_gap_eV": 3.176, "highest_filled_state_shares": {"O": 0.96, "Si": 0.02, "Hf": 0.01, "P": 0.01}, "lowest_empty_state_shares": {"O": 0.46, "Si": 0.0, "Hf": 0.53, "P": 0.0}, "threshold_shift_V": 1.237, "largest_force_left_eV_per_angstrom": 0.112, "dopants": {"P": {"effective_coordination_number": 3.92, "oxygen_bond_angstrom": 1.534, "share_of_its_oxygens_on_Si": 0.19, "share_of_its_oxygens_on_Hf": 0.74}}, "Si_O_Si_bridges": 44, "oxygens_on_one_Si": 9, "O_O_bonds": 0}, "structure_from_the_learned_potentials": {"cell_angstrom": [10.5, 10.5, 30.0], "elements": "O O O Si O Si O Si O O O Si Si O Si O Si O O Si O O O Si Si O O O Si Si O Si O Si O Si O Si O Si O O Si O Si O O O O Si O O O O O O O O O O Si O Si O Si O O O O O Si O O O O O Hf O Hf Hf Hf Hf O O O O Hf O O Hf O O Hf O O Hf O O Hf O O O Hf O O O O Hf O Hf Hf O O O Hf O Hf O Hf O Hf O O Hf O O O O O O O O O O Hf Hf O Hf O Hf O O Hf O P O P O P O O O O O O O O O O O O O P P O O O P O O P P", "tags": "0001011001011100000101101101110001101010100110110100101011000011010100011111211122112121222222122211211121212212221112121112222121121121221221121111111111111111111111111111", "positions_angstrom": [[5.747, 2.725, 7.525], [1.735, 3.892, 5.556], [0.318, 4.396, 7.702], [6.398, 2.939, 9.025], [6.294, 5.914, 7.385], [5.228, 4.018, 11.676], [1.886, 4.212, 9.958], [0.259, 4.372, 6.075], [9.318, 0.576, 5.294], [8.774, 6.249, 11.958], [5.131, 6.697, 5.289], [1.441, 9.372, 11.884], [0.623, 4.932, 9.209], [1.62, 2.741, 12.172], [8.843, 1.992, 5.954], [10.344, 5.91, 5.672], [7.461, 5.685, 8.487], [9.013, 8.357, 5.934], [1.593, 8.544, 7.658], [6.44, 9.156, 10.929], [6.5, 4.325, 5.334], [5.692, 8.894, 9.537], [1.299, 0.443, 11.94], [5.953, 2.95, 5.936], [1.596, 7.999, 9.218], [6.662, 7.896, 11.886], [3.918, 0.04, 8.521], [9.852, 4.679, 10.203], [9.773, 4.957, 11.842], [4.269, 8.949, 8.826], [9.634, 3.344, 5.465], [9.035, 6.769, 6.136], [1.346, 0.962, 8.327], [2.062, 4.165, 11.594], [6.132, 5.348, 11.793], [6.416, 5.857, 5.755], [0.859, 8.718, 10.521], [2.049, 9.017, 6.176], [7.144, 1.646, 9.634], [10.226, 0.905, 8.357], [7.27, 6.524, 9.822], [4.352, 7.884, 7.628], [3.193, 3.701, 6.284], [1.025, 6.512, 9.124], [7.246, 6.448, 11.453], [0.735, 9.336, 5.318], [3.121, 8.24, 9.72], [2.616, 2.567, 14.349], [9.304, 1.963, 7.523], [8.255, 0.925, 10.599], [8.743, 6.346, 7.709], [9.842, 10.011, 7.631], [0.885, 5.184, 12.193], [4.4, 3.028, 5.371], [7.832, 9.855, 10.616], [3.531, 5.275, 6.765], [5.309, 3.427, 10.136], [3.083, 9.076, 12.186], [7.236, 1.981, 5.619], [2.794, 10.474, 6.283], [9.833, 9.723, 6.031], [7.792, 6.409, 5.181], [2.051, 1.476, 13.085], [8.241, 1.386, 12.128], [3.943, 6.858, 6.391], [9.71, 1.011, 9.878], [7.516, 4.09, 8.804], [3.047, 3.124, 16.804], [2.828, 7.73, 5.578], [3.059, 2.506, 7.406], [2.815, 0.906, 7.636], [3.632, 0.967, 12.739], [2.522, 8.763, 21.187], [5.673, 6.173, 16.589], [5.956, 3.015, 12.743], [1.628, 8.828, 15.635], [0.401, 5.596, 24.389], [4.529, 1.452, 15.576], [5.713, 10.31, 15.68], [8.771, 0.39, 16.578], [2.152, 8.261, 23.284], [7.399, 5.597, 24.389], [7.659, 3.564, 15.519], [1.231, 8.671, 18.565], [7.401, 6.849, 22.805], [5.774, 8.076, 21.053], [9.15, 8.26, 23.287], [2.236, 2.102, 21.242], [7.398, 4.125, 23.001], [5.647, 3.009, 23.291], [0.399, 9.376, 23.001], [9.148, 4.449, 24.816], [7.401, 0.345, 24.395], [7.398, 1.598, 22.813], [4.856, 0.085, 20.0], [0.4, 0.344, 24.395], [5.654, 9.698, 24.816], [2.15, 4.447, 24.819], [7.697, 2.633, 13.571], [8.219, 2.244, 17.75], [7.402, 9.378, 22.998], [9.139, 2.652, 21.105], [3.295, 0.305, 21.081], [8.988, 7.912, 21.157], [5.645, 1.641, 24.767], [5.601, 3.137, 21.01], [2.148, 6.889, 24.757], [4.174, 4.88, 16.97], [5.65, 6.892, 24.759], [3.898, 5.597, 24.387], [9.076, 3.749, 19.363], [3.896, 4.124, 22.999], [9.148, 9.696, 24.819], [9.151, 1.639, 24.767], [2.74, 8.194, 17.229], [9.394, 5.328, 20.642], [7.324, 6.759, 20.751], [2.147, 1.637, 24.77], [0.098, 6.807, 20.506], [5.647, 4.451, 24.813], [0.361, 1.687, 20.667], [0.334, 2.977, 19.227], [10.28, 10.295, 19.984], [2.148, 3.006, 23.294], [0.399, 6.848, 22.804], [3.9, 6.849, 22.804], [2.152, 9.695, 24.814], [7.385, 0.784, 15.054], [9.152, 6.89, 24.761], [6.46, 8.373, 15.728], [9.595, 6.921, 18.643], [0.4, 1.597, 22.812], [1.983, 6.162, 20.37], [2.028, 0.395, 19.388], [9.148, 3.009, 23.293], [3.666, 7.084, 20.681], [3.897, 1.598, 22.812], [5.652, 8.261, 23.285], [4.306, 9.487, 17.101], [3.902, 0.344, 24.394], [3.904, 9.377, 23.0], [6.741, 10.39, 17.512], [5.58, 9.281, 18.729], [0.4, 4.124, 23.002], [5.647, 4.303, 20.076], [7.241, 7.786, 18.845], [4.186, 10.042, 12.702], [0.736, 8.804, 13.282], [8.508, 7.636, 17.869], [8.072, 6.737, 16.691], [4.08, 7.799, 18.877], [9.298, 4.353, 17.331], [8.931, 8.99, 17.431], [4.562, 3.96, 15.199], [5.376, 10.144, 11.732], [0.241, 0.318, 17.574], [9.65, 2.177, 15.812], [2.825, 6.298, 16.895], [4.668, 9.561, 14.042], [5.232, 5.635, 20.784], [4.837, 4.17, 18.79], [9.868, 9.883, 15.097], [0.775, 9.628, 14.629], [3.659, 2.708, 15.447], [7.117, 4.764, 19.712], [1.509, 0.463, 14.375], [7.036, 6.248, 14.41], [8.722, 3.18, 16.541], [3.648, 4.394, 11.934], [9.043, 3.845, 12.762], [0.78, 10.143, 18.809], [6.742, 6.865, 15.692]]}, "structure_after_r2SCAN": {"cell_angstrom": [10.5, 10.5, 30.0], "elements": "O O O Si O Si O Si O O O Si Si O Si O Si O O Si O O O Si Si O O O Si Si O Si O Si O Si O Si O Si O O Si O Si O O O O Si O O O O O O O O O O Si O Si O Si O O O O O Si O O O O O Hf O Hf Hf Hf Hf O O O O Hf O O Hf O O Hf O O Hf O O Hf O O O Hf O O O O Hf O Hf Hf O O O Hf O Hf O Hf O Hf O O Hf O O O O O O O O O O Hf Hf O Hf O Hf O O Hf O P O P O P O O O O O O O O O O O O O P P O O O P O O P P", "tags": "0001011001011100000101101101110001101010100110110100101011000011010100011111211122112121222222122211211121212212221112121112222121121121221221121111111111111111111111111111", "positions_angstrom": [[5.747, 2.725, 7.525], [1.735, 3.892, 5.556], [0.318, 4.396, 7.702], [6.379, 2.963, 9.013], [6.294, 5.914, 7.385], [5.215, 4.078, 11.625], [1.927, 4.353, 9.887], [0.259, 4.372, 6.075], [9.318, 0.576, 5.294], [8.787, 6.371, 11.886], [5.131, 6.697, 5.289], [1.363, 9.544, 11.716], [0.603, 4.985, 9.175], [1.499, 2.918, 12.036], [8.843, 1.992, 5.954], [10.344, 5.91, 5.672], [7.461, 5.685, 8.487], [9.013, 8.357, 5.934], [1.593, 8.544, 7.658], [6.402, 9.207, 10.903], [6.5, 4.325, 5.334], [5.676, 8.918, 9.516], [1.264, 0.614, 11.727], [5.953, 2.95, 5.936], [1.574, 8.019, 9.191], [6.601, 7.946, 11.855], [3.918, 0.04, 8.521], [9.856, 4.699, 10.189], [9.793, 5.087, 11.796], [4.246, 8.945, 8.816], [9.634, 3.344, 5.465], [9.035, 6.769, 6.136], [1.346, 0.962, 8.327], [2.06, 4.323, 11.515], [6.14, 5.388, 11.769], [6.416, 5.857, 5.755], [0.801, 8.831, 10.396], [2.049, 9.017, 6.176], [7.102, 1.657, 9.618], [10.226, 0.905, 8.357], [7.252, 6.548, 9.804], [4.352, 7.884, 7.628], [3.193, 3.701, 6.284], [0.926, 6.572, 9.111], [7.232, 6.513, 11.434], [0.735, 9.336, 5.318], [3.102, 8.214, 9.711], [2.564, 2.736, 14.169], [9.304, 1.963, 7.523], [8.236, 0.971, 10.566], [8.743, 6.346, 7.709], [9.842, 10.011, 7.631], [0.907, 5.37, 12.117], [4.4, 3.028, 5.371], [7.801, 9.911, 10.657], [3.531, 5.275, 6.765], [5.28, 3.482, 10.095], [2.988, 9.231, 12.06], [7.236, 1.981, 5.619], [2.794, 10.474, 6.283], [9.833, 9.723, 6.031], [7.792, 6.409, 5.181], [1.977, 1.646, 12.891], [8.264, 1.515, 12.065], [3.943, 6.858, 6.391], [9.694, 1.014, 9.867], [7.516, 4.09, 8.804], [3.091, 3.415, 16.566], [2.828, 7.73, 5.578], [3.059, 2.506, 7.406], [2.815, 0.906, 7.636], [3.564, 1.134, 12.548], [2.466, 9.069, 20.838], [5.702, 6.48, 16.285], [5.942, 3.058, 12.672], [1.503, 9.084, 15.418], [0.341, 5.938, 24.03], [4.577, 1.778, 15.338], [5.643, 10.573, 15.448], [8.689, 0.66, 16.352], [2.092, 8.603, 22.926], [7.34, 5.939, 24.03], [7.37, 3.81, 15.415], [1.2, 8.992, 18.273], [7.342, 7.192, 22.447], [5.739, 8.424, 20.674], [9.09, 8.602, 22.928], [2.187, 2.464, 20.896], [7.339, 4.468, 22.642], [5.588, 3.352, 22.932], [0.34, 9.718, 22.643], [9.089, 4.791, 24.458], [7.342, 0.687, 24.036], [7.338, 1.941, 22.455], [4.793, 0.411, 19.686], [0.341, 0.686, 24.037], [5.595, 10.04, 24.458], [2.09, 4.789, 24.46], [7.713, 2.76, 13.477], [8.201, 2.513, 17.554], [7.343, 9.72, 22.639], [9.098, 2.973, 20.753], [3.245, 0.644, 20.743], [8.937, 8.255, 20.809], [5.585, 1.984, 24.409], [5.522, 3.466, 20.673], [2.089, 7.232, 24.398], [4.172, 5.209, 16.612], [5.59, 7.234, 24.4], [3.839, 5.939, 24.028], [9.05, 4.108, 19.054], [3.837, 4.466, 22.64], [9.088, 10.038, 24.461], [9.092, 1.982, 24.409], [2.706, 8.485, 16.916], [9.321, 5.687, 20.361], [7.288, 7.055, 20.408], [2.088, 1.979, 24.411], [0.052, 7.148, 20.188], [5.588, 4.793, 24.454], [0.337, 2.034, 20.295], [0.326, 3.38, 18.914], [10.21, 10.636, 19.622], [2.088, 3.349, 22.935], [0.34, 7.191, 22.445], [3.841, 7.192, 22.445], [2.093, 10.037, 24.456], [7.328, 1.001, 14.844], [9.093, 7.232, 24.402], [6.47, 8.658, 15.387], [9.59, 7.17, 18.319], [0.34, 1.939, 22.453], [1.92, 6.446, 20.053], [1.964, 0.731, 19.082], [9.088, 3.351, 22.934], [3.59, 7.375, 20.336], [3.837, 1.94, 22.453], [5.593, 8.603, 22.926], [4.273, 9.78, 16.863], [3.843, 0.686, 24.036], [3.845, 9.719, 22.642], [6.721, 10.621, 17.274], [5.545, 9.541, 18.497], [0.34, 4.466, 22.643], [5.592, 4.644, 19.755], [7.22, 8.02, 18.507], [4.083, 10.197, 12.572], [0.598, 9.017, 13.096], [8.509, 7.918, 17.563], [8.114, 7.076, 16.34], [4.053, 8.046, 18.552], [9.174, 4.649, 17.023], [8.949, 9.297, 17.237], [4.458, 4.276, 14.84], [5.329, 10.216, 11.683], [0.235, 0.656, 17.233], [9.427, 2.499, 15.454], [2.823, 6.614, 16.522], [4.463, 9.76, 13.965], [5.205, 5.97, 20.493], [4.791, 4.555, 18.473], [9.728, 10.12, 14.869], [0.638, 9.864, 14.413], [3.645, 2.988, 15.191], [7.072, 5.074, 19.412], [1.365, 0.7, 14.172], [7.08, 6.489, 14.123], [8.547, 3.464, 16.3], [3.64, 4.471, 11.897], [9.074, 4.004, 12.756], [0.732, 10.465, 18.473], [6.766, 7.156, 15.372]]}, "run_times": ["melt and quench of 2 cells with the learned potential PET-MAD, 64 runs (172 atoms): 2,562 to 6,478 s each on 4 vCPUs (AMD EPYC, Intel Xeon).", "r²SCAN relaxation, 127 runs (172 atoms): 106 to 929 s each on 16 vCPUs (AMD EPYC, Intel Xeon).", "HSE06 single point, 4 runs (172 atoms): 365 to 768 s each on 16 vCPUs (AMD EPYC, Intel Xeon)."]}